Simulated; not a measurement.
{"formula": "Tl2CrSnBr6", "space_group": "P-1", "property": "effective masses", "method": {"name": "r²SCAN+U+rVV10 without spin–orbit coupling or phonons, as the bare bands' conductivity masses, averaged over each edge's carriers at 300 K", "program": "The DFT code and BoltzTraP2 26.3.1"}, "notes": ["A carrier's mass is the harmonic mean over directions.", "The distance to the next band is the least at one k-point, among the states within 0.1 eV of the edge.", "The moments are held in their order, which a real crystal may have lost at 300 K. Another order, even of nearly the same energy, can halve or double a heavy mass.", "Values are capped at 50 mₑ. A heavier mass is only rough, and the interpolation's noise can make it far too light.", "These masses can depend strongly on the U, and with the same U two codes differed by a quarter in one of our tests. Real carriers in such a crystal may hop as small polarons, which are left out.", "The remaining notes are on the crystal's structure and ground state.", "In our tests on five chlorides and bromides, the gap in r²SCAN with a U was up to 1.5 eV too narrow.", "r²SCAN+U+rVV10 can choose the wrong magnetic order, or give one to a crystal that really has none.", "With a U, an order of the d orbitals can distort a crystal far more than it really does."], "caution": "Some of these results are doubtful; see the notes after them.", "structure": {"cell": {"a": 7.4, "b": 7.468, "c": 7.741, "alpha": 61.23, "beta": 62.04, "gamma": 89.49}, "sites": [["Tl", "2i", 0.232, 0.7298, 0.5023], ["Cr", "1a", 0, 0, 0], ["Sn", "1e", 0.5, 0.5, 0], ["Br", "2i", 0.1557, 0.2962, 0.0107], ["Br", "2i", 0.2184, 0.2833, 0.5036], ["Br", "2i", 0.3261, 0.8628, 0.9533]], "relaxed_in": "r²SCAN+U+rVV10 (U = 1 eV on Cr)", "starting_structure": "a calculated one from the Alexandria database"}, "values": {"electron_mass_mₑ": 3.3, "electron_masses_by_direction_mₑ": {"along b": 1.2, "at 5° from a": 15, "at 5° from the normal to the ab plane": "over 50"}, "electron_density_of_states_mass_mₑ": 4.8, "effective_density_of_conduction_states_at_300_K_per_cm3": 2.6e+20, "distance_to_the_next_conduction_band_of_its_spin_eV": 1.31, "hole_mass_mₑ": 1.7, "hole_masses_by_direction_mₑ": {"at 25° from [11−1]": 0.87, "at 4° from b": 1.7, "at 17° from [1−11]": 21}, "hole_density_of_states_mass_mₑ": 2.2, "effective_density_of_valence_states_at_300_K_per_cm3": 8.1e+19, "distance_to_the_next_valence_band_of_its_spin_eV": 1.0}, "ground_state": {"method": "r²SCAN+U+rVV10", "program": "dft", "energy_above_hull_meV_per_atom": 49, "magnetic_order": "antiferromagnetic"}, "notes_on_the_results": {"notes": ["Electrons: 1.19 mₑ along b, 14.8 at 5° from a and 110 at 5° from the normal to the ab plane, with a harmonic mean of 3.28. Their density-of-states mass, with all bands and valleys, is 4.78 mₑ. At the edge's own wavevector, the next band of its spin lies 1.35 eV higher. Among the states within 0.1 eV of the edge, that vertical distance falls to about 1.31 eV.", "The gap of these bands, 0.86 eV, is well under HSE06's, 2.03, but HSE06 can overstate the gaps of such compounds, so either may be the nearer.", "The magnetic cell is twice as large as the crystal's primitive cell. That folds the bands, so the next band can be the same one, brought from another wavevector.", "The remaining notes are on the crystal's structure and ground state.", "The crystal's relaxation began in space group R-3 with 10 atoms in the primitive cell, and didn't keep that symmetry."], "on_the_method": {"known_error": "We have no test on magnets or on bands as narrow as its electrons', whose masses depend strongly on the functional and the U, and whose real carriers often hop as small polarons."}}, "run_times": {"this_property": ["r²SCAN+U+rVV10 single point with band energies, 5 runs (20 atoms, 75 k-points, spin-polarised): from 90 s (bands at 56 k-points) to 13 min (bands at 296 k-points) on 16 vCPUs (Intel Xeon), summing to 24 min.", "BoltzTraP2, band interpolation and Boltzmann transport (20 atoms, 4 bands, 581 irreducible k-points): 7 s on 4 vCPUs (AMD EPYC).", "Together these used 6.5 vCPU-hours."]}}